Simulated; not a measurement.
{"formula": "BaVTeO6", "space_group": "P-31c", "property": "lattice thermal conductivity", "of": {"temperature_K": 300}, "method": {"name": "the phonons' Boltzmann equation with three-phonon, four-phonon and isotope scattering but none by spins, and wave-like tunnelling between branches, on forces from r²SCAN", "program": "The DFT code, phono3py 4.13 and FourPhonon 1.3, with our own scripts for the force constants", "known_error": "In our test of r²SCAN near 300 K on 44 crystals that are bonded in three dimensions, it lay typically 13% above single crystals' measured values and 50% above polycrystals', and one in ten was off by a factor of 2. None of those was a metal or a magnet, or held hydrogen."}, "notes": ["The crystal is taken as perfectly ordered, and any mixing of its elements on one kind of site, as in a solid solution, would usually lower the conductivity, and greatly if their masses differ widely.", "The conductivity is a mean over directions, for the perfect lattice as it is at 0 K, whether or not that survives to this temperature.", "The force constants were fitted to the forces in 40 randomly displaced supercells, with Born charges found by perturbation theory with PBEsol+U, on the crystal as relaxed in that, with a U of 2.4 eV on V.", "The strongest bonds set the cubic forces' share, which says little of a loosely held atom.", "The carriers' medians are weighted by the heat that each mode carries, and that of the free path needn't be the product of the other two. These medians follow whichever modes still carry the heat, so more scattering can raise them.", "Branches are counted from the lowest at each wavevector.", "The phonons' mesh has 405 wavevectors, and a listed mode's share of the heat is that of all its equivalent wavevectors together. The modes nearest Γ also stand for the longer waves that the mesh misses, so their shares, and those of the lowest frequencies, depend on the mesh.", "Tunnelling between branches is in the conductivity, and is left out of the shares of the heat and of the medians.", "The heat capacity and the diffusivity too are the vibrations' alone.", "Wavevectors q are in the reciprocal axes of the conventional cell.", "The values leave out spin–orbit coupling.", "The remaining notes are on the crystal's structure and ground state.", "r²SCAN can choose the wrong magnetic order, or give one to a crystal that really has none."], "caution": "Some of these results are doubtful; see the notes after them.", "values": {"conductivity_W_per_m_K": 3.9, "conductivity_by_axis_W_per_m_K": {"a": 4.5, "b": 4.5, "c": 2.6}, "isotopically_pure_conductivity_W_per_m_K": 3.9, "conductivity_in_100_nm_grains_W_per_m_K": 3.0, "conductivity_by_axis_within_one_100_nm_grain_W_per_m_K": {"a": 3.6, "b": 3.6, "c": 1.8}, "frequency_below_which_heat_is_carried_in_100_nm_grains_cm-1": {"50%": 62, "90%": 202}, "percent_of_heat_by_the_lowest_three_branches_in_100_nm_grains": 46, "lattice_thermal_diffusivity_mm2_per_s": 1.8, "isochoric_heat_capacity_MJ_per_m3_K": 2.09, "heat_carriers": {"median_free_path_nm": 19, "median_speed_km_per_s": 2.6, "median_lifetime_ps": 8.2, "percent_of_heat_capacity_that_carries_half_the_heat": 1.7}, "frequency_below_which_heat_is_carried_cm-1": {"50%": 56, "90%": 175}, "percent_of_heat_by_frequency_cm-1": {"0 to 50": 29, "50 to 100": 51, "100 to 150": 8, "150 to 200": 5, "200 to 250": 1, "250 to 300": 0, "300 to 350": 2, "over 350": 4}, "percent_of_heat_by_branch": {"1": 19, "2": 15, "3": 20, "4": 12, "5": 7, "6": 3, "7 to 54": 23}, "modes_that_carry_the_most_heat": [{"branch": 3, "at": "q = (1/9, 0, 0)", "equivalent_wavevectors": 6, "frequency_cm-1": 52, "speed_km_per_s": 5.7, "lifetime_ps": 18, "percent_of_heat": 7.4}, {"branch": 4, "at": "q = (1/9, 0, 1/5)", "equivalent_wavevectors": 12, "frequency_cm-1": 56, "speed_km_per_s": 5.3, "lifetime_ps": 12, "percent_of_heat": 6.7}, {"branch": 3, "at": "q = (0, 0, 1/5)", "equivalent_wavevectors": 2, "frequency_cm-1": 27, "speed_km_per_s": 4.5, "lifetime_ps": 80, "percent_of_heat": 4.9}, {"branch": 1, "at": "q = (1/9, 0, 1/5)", "equivalent_wavevectors": 12, "frequency_cm-1": 26, "speed_km_per_s": 3.1, "lifetime_ps": 23, "percent_of_heat": 4.3}, {"branch": 2, "at": "q = (1/9, 0, 1/5)", "equivalent_wavevectors": 12, "frequency_cm-1": 30, "speed_km_per_s": 3.3, "lifetime_ps": 17, "percent_of_heat": 3.8}, {"branch": 5, "at": "q = (1/9, 0, 2/5)", "equivalent_wavevectors": 12, "frequency_cm-1": 66, "speed_km_per_s": 4.1, "lifetime_ps": 7.6, "percent_of_heat": 2.1}, {"branch": 2, "at": "q = (1/9, 0, 0)", "equivalent_wavevectors": 6, "frequency_cm-1": 29, "speed_km_per_s": 3.4, "lifetime_ps": 12, "percent_of_heat": 1.8}, {"branch": 1, "at": "q = (1/9, 0, 2/5)", "equivalent_wavevectors": 12, "frequency_cm-1": 35, "speed_km_per_s": 3.1, "lifetime_ps": 12, "percent_of_heat": 1.8}], "heat_capacity_weighted_anharmonic_linewidth_percent_of_frequency": 2.5, "cubic_forces_at_classical_thermal_displacements_percent_of_harmonic": 14, "four_phonon_percent_of_heat_carrying_phonons_scattering": 5, "tunnelling_percent_of_conductivity": 9}, "structure": {"cell": {"a": 5.203, "c": 11.444}, "sites": [["Ba", "2b", 0, 0, 0], ["V", "2c", "1/3", "2/3", 0.25], ["Te", "2d", "2/3", "1/3", 0.25], ["O", "12i", -0.0002, 0.3983, 0.654]], "relaxed_in": "r²SCAN", "starting_structure": "a calculated one from the Alexandria database"}, "ground_state": {"method": "r²SCAN", "program": "dft", "energy_above_hull_meV_per_atom": 55, "magnetic_order": "antiferromagnetic"}, "notes_on_the_results": {"notes": ["The forces are those of the antiferromagnetic state that was calculated, at 0 K. Its spins then have less symmetry than the crystal, so the fit averages the force constants over their domains, and misses the harmonic forces by 1.5%. Heat that the spins carry is left out, and so is their scattering of phonons. That scattering would lower the lattice's part, above all where the spins are disordered. In our test at 300 K, MnF₂, MnO and MnTe, and NiO and Fe₂O₃ with a U, came out at 0.7 to 1.4 times their measured conductivities, but Cr₂O₃ at 3.4 times.", "The conductivity would be 5% higher without four-phonon scattering, and unchanged in the relaxation-time approximation.", "Our own correction for the longest sound waves, which phono3py's mesh samples poorly, gives 11% of the conductivity.", "The grains' walls are taken to scatter every phonon. The conductivity in grains includes 0.35 W/(m K) of tunnelling, which was calculated again with the walls' scattering added to the modes' widths. The values by axis within one grain include tunnelling.", "Tunnelling isn't calculated again for the mean values without four-phonon scattering and with one isotope of each element, but is held at 0.35 W/(m K).", "By the fitted force constants, the lowest optical mode at Γ is 59 cm⁻¹, moving the atoms mostly perpendicular to c, with 47% of its kinetic energy on Te, 35% on O and 18% on V; and the lowest mode of the waves that double the cell, at A, is 35 cm⁻¹, moving the atoms mostly perpendicular to c, with 32% of its kinetic energy on Te, 31% on Ba, 24% on O and 13% on V. Under 40 cm⁻¹ the fit can be off by tens of cm⁻¹, and can hide a weak instability. A mode can be low because its atoms are heavy, so these shares needn't show which atom is held most loosely.", "A separate calculation of its harmonic spectrum, by frozen waves, found no imaginary mode at its own wavevectors.", "The remaining notes are on the crystal's structure and ground state.", "Without a U, the gap in r²SCAN of a compound with moments on an open d shell can be several times too narrow."]}, "run_times": {"this_property": ["Drawing of randomly displaced supercells: 4 s on 4 vCPUs (AMD EPYC).", "r²SCAN single point, 44 runs (spin-polarised): from 81 s (108 atoms, 2×2×2 k-mesh) to 5.7 min (180 atoms, 2×2×2 k-mesh) on 16 vCPUs (AMD EPYC), summing to 1.7 h.", "PBEsol+U single point, 3 runs (36 atoms, spin-polarised): from 13 s (24 k-points) to 21 s (72 k-points) on 16 vCPUs (AMD EPYC), summing to 49 s.", "PBEsol+U search for the lowest filling of the orbitals (36 atoms, 6 k-points, spin-polarised, light settings): 92 s on 4 vCPUs (AMD EPYC).", "PBEsol+U relaxation (36 atoms, 24 k-points, spin-polarised, 6 steps): 23 s on 16 vCPUs (AMD EPYC).", "PBEsol+U single point with band energies, 2 runs (36 atoms, 72 k-points, spin-polarised): 35 s (bands at 33 k-points) and 42 s (bands at 54 k-points) on 16 vCPUs (AMD EPYC).", "PBEsol+U DFPT permittivity and Born charges with their ground state (36 atoms, 36 k-points, further k-points of its own for the field's response, spin-polarised): 2.1 min on 16 vCPUs (AMD EPYC).", "phono3py and FourPhonon, phonon Boltzmann transport with three-phonon scattering and randomly sampled four-phonon processes, after a fit of force constants to given forces (18 atoms, 405 three-phonon q-points): 5.1 min on 16 vCPUs (AMD EPYC).", "Together these used 29 vCPU-hours."]}}